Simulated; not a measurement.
{"formula": "Cs2Pu3O8(SeO3)2", "space_group": "P-1", "property": "relaxed structure and formation energy", "method": {"name": "r²SCAN+U (U = 1 eV on Pu)", "program": "dft", "known_error": "On 18 oxides and halides of Np and Pu in our tests, each left out of the fit of its elements' energies, it missed measured formation enthalpies by 0.04 eV per atom on average, but, partly against estimated enthalpies, it put some halides 0.05 to 0.27 too low."}, "notes": ["The values with spin–orbit coupling rest on a further run, with no atom moved and the spins started along c. All the others leave it out.", "The hull is built from a list of measured and predicted phases of these elements, in the same method. Most of those were relaxed by a learned potential and then loosely by DFT, which in a few left the potential's cell as it was.", "The energies of the metals with a U, and of O₂, F₂ and Cl₂, each have a shift that is fitted to measured formation enthalpies.", "The density takes Pu's mass number as 244.", "A label such as Pu1 counts that element's sites, in the structure's order.", "The formation energy is relative to bcc Cs, Pu's fitted energy, trigonal Se and O₂'s fitted energy.", "Our list of phases has no other structure of this formula, so none was compared.", "The moments on plutonium are the spins alone, without the orbital moment, which opposes the spin and is usually as large or larger. The real moments on plutonium, and their order, may be quite different, or they may vanish.", "Plutonium has no stable isotope, so this crystal is radioactive.", "The formation energy isn't corrected for spin–orbit coupling.", "In our tests on NpO₂ and PuO₂, the gap in r²SCAN+U was 0.9 to 1.4 eV too narrow (against the measured gaps in McCleskey et al., J. Appl. Phys. 113, 013515, 2013).", "r²SCAN+U can choose the wrong magnetic order, or give one to a crystal that really has none."], "caution": "Some of these results are doubtful; see the notes after them.", "values": {"formation_energy_eV_per_atom": -2.195, "energy_above_hull_meV_per_atom": 39, "band_gap_eV": 1.55, "gap_is_direct": false, "least_direct_gap_eV": 1.59, "density_g_per_cm3": 5.65, "volume_Å3_per_atom": 19.31, "magnetic_order": "ferromagnetic", "kind_of_order_is_decided_in_this_method": false, "net_moment_μB_per_formula_unit": 6.0, "band_gap_with_spin_orbit_eV": 1.48, "dimensions_of_bonding": 3, "is_polar": false, "nearest_neighbours_Å": {"Se–O": 1.69, "Pu–O": 1.76, "Cs–O": 3.02}, "neighbours": {"Cs": "8 O at 3.02 to 3.51 Å [1 more O at 3.76 Å]", "Pu1": "8 O (2 at 1.77, 2 at 2.22 and 4 at 2.59 to 2.73 Å, the nearest two 180° apart)", "Pu2": "7 O (2 at 1.76 to 1.77 and 5 at 2.25 to 2.45 Å, the nearest two 177° apart) [distorted PuO₇ pentagonal bipyramid]", "Se": "3 O (2 at 1.69 and 1 at 1.72 Å) [SeO₃ trigonal pyramid]", "O1": "1 Se at 1.72 Å, 2 Pu at 2.44 and 2.59 Å and 1 Cs at 3.51 Å", "O2 and O7": "1 Pu at 1.77 Å and 2 Cs at 3.12 to 3.34 Å", "O3": "1 Se at 1.69 Å, 1 Pu at 2.38 Å and 1 Cs at 3.04 Å", "O4": "3 Pu (1 at 2.22, 1 at 2.25 and 1 at 2.27 Å) and 1 Cs at 3.24 Å", "O5": "1 Se at 1.69 Å and 2 Pu at 2.45 and 2.73 Å", "O6": "1 Pu at 1.76 Å and 1 Cs at 3.02 Å"}, "shortest_distances_of_other_pairs_Å": {"Pu–Pu": 3.68}, "lowest_mixture_of_other_formulas": [{"formula": "Cs2Se2O7", "space_group": "C2/c", "share_of_atoms": 0.524, "formation_energy_eV_per_atom": -1.31, "structure_is_by_analogy": true}, {"formula": "PuO2", "space_group": "Fm-3m", "share_of_atoms": 0.429, "formation_energy_eV_per_atom": -3.613, "structure_is_from": "the Materials Project"}, {"formula": "O2", "share_of_atoms": 0.048}], "energy_above_that_mixture_meV_per_atom": 39}, "structure": {"cell": {"a": 6.933, "b": 7.643, "c": 8.722, "alpha": 111.86, "beta": 99.46, "gamma": 101.56}, "sites": [["Cs", "2i", 0.2812, 0.6592, 0.1926], ["Pu", "1a", 0, 0, 0], ["Pu", "2i", 0.4064, 0.8049, 0.7803], ["Se", "2i", 0.1451, 0.3171, 0.4307], ["O", "2i", 0.0379, 0.7111, 0.7423], ["O", "2i", 0.072, 0.1851, 0.9272], ["O", "2i", 0.2791, 0.5542, 0.4959], ["O", "2i", 0.3131, 0.967, 0.017], ["O", "2i", 0.2785, 0.1845, 0.3118], ["O", "2i", 0.3688, 0.9756, 0.6953], ["O", "2i", 0.4351, 0.6238, 0.8561]], "relaxed_in": "r²SCAN+U (U = 1 eV on Pu)", "before_relaxation": {"source": "a guess, made by putting other elements into another crystal's structure, and relaxing or resizing it with learned potentials", "space_group": "P-1", "cell": {"a": 6.875, "b": 7.836, "c": 8.76, "alpha": 113.36, "beta": 99.45, "gamma": 98.72}, "sites": [["Cs", "2i", 0.2987, 0.6628, 0.2087], ["Pu", "1a", 0, 0, 0], ["Pu", "2i", 0.3957, 0.8107, 0.7752], ["Se", "2i", 0.1519, 0.3227, 0.4462], ["O", "2i", 0.0246, 0.7464, 0.7453], ["O", "2i", 0.0439, 0.1767, 0.9196], ["O", "2i", 0.2304, 0.5596, 0.499], ["O", "2i", 0.3119, 0.9863, 0.0242], ["O", "2i", 0.3362, 0.2265, 0.3639], ["O", "2i", 0.3594, 0.9814, 0.6926], ["O", "2i", 0.4233, 0.6292, 0.8473]]}}, "notes_on_the_results": {"notes": ["DFT reaches this structure both by itself and after a learned potential has taken the relaxation's first steps. No distortion of lower symmetry was looked for, except any that an order of spins or orbitals brings, so the crystal may be unstable against one.", "The crystal's relaxation moved far from the starting structure.", "Through its 8 O, Pu1 shares edges with 4 Pu and 2 Se. Through its 7 O, Pu2 shares edges with 3 Pu, and corners with 3 Se. Through its 3 O, Se shares an edge with 1 Pu, and corners with 3 Pu. That count leaves out Cs.", "The magnetic order is undecided, since the lowest states are too close to rank with confidence.", "Occupations of the f shells' natural orbitals, out of 1 for each spin, with U = 1 eV on Pu: Pu1, majority 0.99 × 2, 0.67, 0.38, 0.33, 0.16, 0.10 and minority 0.58, 0.26, 0.23, 0.13, 0.07, 0.04, 0.01; Pu2, majority 0.99, 0.98, 0.67, 0.34 × 2, 0.12, 0.11 and minority 0.59, 0.25, 0.24, 0.10, 0.09, 0.04, 0.02. These 5f orbitals are found without spin–orbit coupling, which would mix them, so the real states are combinations of them.", "The electrons with a U may settle in several states, and this is the lowest that a search found in this cell.", "The band gap is indirect, from Γ to the zone-boundary point k = (0.5, 0, 0). Both edges of the gap belong to the majority spin. The least direct gap within one spin lies at Γ. Here k is in the reciprocal axes of the conventional cell."]}, "run_times": {"relaxation_and_ground_state": ["The learned potential PET-OMat, first guess at the structure, which DFT may not use (21 atoms): 16 s on 4 vCPUs (AMD EPYC).", "r²SCAN+U single point, 33 runs (spin-polarised): from 26 s (42 atoms, 9 k-points, light settings) to 7.4 min (42 atoms, 48 k-points) on 16 vCPUs, summing to 53 min.", "r²SCAN+U single point, 3 runs (21 atoms, light settings): from 60 s (18 k-points) to 81 s (12 k-points, spin-polarised) on 4 vCPUs (Intel Xeon), summing to 3.4 min.", "r²SCAN+U search for the lowest filling of the orbitals, 3 runs (21 atoms, 8 k-points, spin-polarised, light settings): 1.9 to 3.4 min each on 4 vCPUs (Intel Xeon), summing to 7.3 min.", "r²SCAN+U relaxation, 2 runs (21 atoms, spin-polarised): 9.0 min (36 k-points, 16 steps) and 13 min (18 k-points, 14 steps) on 16 vCPUs (Intel Xeon).", "r²SCAN+U single point with band energies, 3 runs (21 atoms, spin-polarised): from 49 s (18 k-points, bands at 14 k-points) to 3.9 min (96 k-points, bands at 106 k-points) on 16 vCPUs (Intel Xeon), summing to 6.8 min.", "r²SCAN+U+SOC single point with band energies (21 atoms, 18 k-points, bands at 14 k-points): 2.2 min on 16 vCPUs (AMD EPYC).", "Together these used 23 vCPU-hours."]}}